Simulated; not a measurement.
{"formula": "KGeH2", "space_group": "P1", "property": "electric field gradients and quadrupole couplings", "method": {"name": "r²SCAN", "program": "dft", "known_error": "In our tests on 74 crystals, 83 quadrupole couplings of various elements lay typically 10% from the measured ones, and within 25% four times in five, though small ones can be far off."}, "notes": ["The gradients are for atoms at rest. Vzz is the tensor's principal value of largest size. A coupling is the size of eQVzz/h, for the isotope's tabulated quadrupole moment Q (Stone, IAEA, INDC(NDS)-0833, 2021). A site's number counts its element's sites in the structure's order.", "Our tests had no ²H.", "The remaining notes are on the crystal's structure and ground state.", "The gap in r²SCAN is typically 20 to 30% too narrow, by our tests."], "structure": {"cell": {"a": 4.814, "b": 5.217, "c": 6.727, "alpha": 99.18, "beta": 108.88, "gamma": 90.72}, "sites": [["K", "1a", 0, 0, 0], ["K", "1a", 0.246, 0.456, 0.5258], ["Ge", "1a", 0.5541, 0.5775, 0.0884], ["Ge", "1a", 0.7266, 0.9152, 0.434], ["H", "1a", 0.3992, 0.9508, 0.4392], ["H", "1a", 0.5045, 0.3253, 0.1815], ["H", "1a", 0.7791, 0.7125, 0.599], ["H", "1a", 0.8828, 0.5083, 0.1014]], "relaxed_in": "r²SCAN", "starting_structure": "a calculated one from the Alexandria database"}, "values": {"sites": {"K1": {"Vzz_1e21_V_per_m2": -0.59, "asymmetry": 0.09, "Vzz_axis": "towards a neighbouring H", "isotope": "39K", "quadrupole_coupling_size_MHz": 0.854, "highest_NQR_line_MHz": 0.428}, "K2": {"Vzz_1e21_V_per_m2": -1.04, "asymmetry": 0.36, "Vzz_axis": "towards a neighbouring H", "isotope": "39K", "quadrupole_coupling_size_MHz": 1.52, "highest_NQR_line_MHz": 0.778}, "Ge1": {"Vzz_1e21_V_per_m2": -12.0, "asymmetry": 0.51, "isotope": "73Ge", "quadrupole_coupling_size_MHz": 57.0, "highest_NQR_line_MHz": 9.29}, "Ge2": {"Vzz_1e21_V_per_m2": -11.7, "asymmetry": 0.59, "isotope": "73Ge", "quadrupole_coupling_size_MHz": 55.4, "highest_NQR_line_MHz": 8.96}, "H1": {"Vzz_1e21_V_per_m2": 1.0, "asymmetry": 0.1, "isotope": "2H", "quadrupole_coupling_size_MHz": 0.069, "highest_NQR_line_MHz": 0.054}, "H2": {"Vzz_1e21_V_per_m2": 1.09, "asymmetry": 0.07, "isotope": "2H", "quadrupole_coupling_size_MHz": 0.075, "highest_NQR_line_MHz": 0.058}, "H3": {"Vzz_1e21_V_per_m2": 0.94, "asymmetry": 0.09, "isotope": "2H", "quadrupole_coupling_size_MHz": 0.065, "highest_NQR_line_MHz": 0.05}, "H4": {"Vzz_1e21_V_per_m2": 1.01, "asymmetry": 0.16, "isotope": "2H", "quadrupole_coupling_size_MHz": 0.07, "highest_NQR_line_MHz": 0.055}}}, "ground_state": {"method": "r²SCAN", "program": "dft", "energy_above_hull_meV_per_atom": 13, "magnetic_order": "none"}, "run_times": {"this_property": ["r²SCAN single point with electric field gradients (8 atoms, 280 k-points): 4 s on 16 vCPUs (AMD EPYC)."]}}